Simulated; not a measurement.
{"formula": "C13H16N2O3Pd", "space_group": "P-1", "property": "band gap", "method": {"name": "HSE06, without phonons or spin–orbit coupling, but for the values that name the coupling", "program": "dft", "known_error": "In our tests on crystals of molecules or rare-gas atoms, HSE06's gap was 2 to 4.6 eV narrower than our G₀W₀'s and 3.8 narrower than one measured band gap, though 0.3 above one edge of absorption."}, "notes": ["If this gap lies between the filled and the empty d levels of Pd, excitations within that shell can absorb light far below it.", "Coordinates of k are in the reciprocal axes of the conventional cell."], "values": {"band_gap_eV": 4.13, "gap_type": "indirect", "valence_top_at": "zone-boundary point k = (0, 0, 0.5)", "conduction_bottom_at": "Γ", "least_direct_gap_eV": 4.17, "least_direct_gap_at": "zone-boundary point k = (0, 0, 0.5)", "band_gap_with_spin_orbit_eV": 4.12}, "structure": {"cell": {"a": 7.549, "b": 8.773, "c": 10.55, "alpha": 85.49, "beta": 107.75, "gamma": 109.1}, "sites": [["N", "2i", 0.2003, 0.0539, 0.1725], ["N", "2i", 0.2358, 0.4634, 0.4683], ["H", "2i", 0.0451, 0.618, 0.8542], ["H", "2i", 0.0711, 0.2699, 0.9816], ["H", "2i", -0.0049, 0.3062, 0.5921], ["H", "2i", 0.1126, 0.2837, 0.8235], ["H", "2i", 0.0828, 0.141, 0.5898], ["H", "2i", 0.1322, 0.8495, 0.5327], ["H", "2i", 0.0984, 0.6787, 0.1616], ["H", "2i", 0.2123, 0.5499, 0.988], ["H", "2i", 0.2075, 0.9856, 0.7737], ["H", "2i", 0.2378, 0.5109, 0.5551], ["H", "2i", 0.2592, 0.7564, 0.9608], ["H", "2i", 0.3466, 0.1092, 0.9189], ["H", "2i", 0.3799, 0.7636, 0.5211], ["H", "2i", 0.44, -0.0256, 0.8642], ["H", "2i", 0.4491, 0.0215, 0.6076], ["H", "2i", 0.4753, 0.3818, 0.869], ["Pd", "2i", 0.3115, 0.2986, 0.2327], ["C", "2i", 0.0005, 0.7513, 0.1257], ["C", "2i", 0.0114, 0.2229, 0.5286], ["C", "2i", 0.1116, 0.9193, 0.1518], ["C", "2i", 0.129, 0.3102, 0.4387], ["C", "2i", 0.1984, 0.6386, 0.9102], ["C", "2i", 0.3159, 0.6327, 0.8185], ["C", "2i", 0.3555, 0.058, 0.8308], ["C", "2i", 0.3448, 0.5715, 0.3932], ["C", "2i", 0.3903, 0.526, 0.2857], ["C", "2i", 0.4099, 0.7339, 0.4336], ["C", "2i", 0.4527, 0.1875, 0.7493], ["C", "2i", 0.4918, 0.1472, 0.6374], ["C", "2i", 0.4916, 0.6495, 0.2167], ["O", "2i", 0.1208, 0.2327, 0.3405], ["O", "2i", 0.2329, 0.6032, 0.6978], ["O", "2i", 0.5003, 0.6614, 0.8775]], "relaxed_in": "r²SCAN+rVV10", "starting_structure": "a measured one from the Crystallography Open Database"}, "ground_state": {"method": "r²SCAN+rVV10", "program": "dft", "energy_above_hull_meV_per_atom": 173, "band_gap_eV": 3.03, "magnetic_order": "none"}, "notes_on_the_results": {"notes": ["The gap with spin–orbit coupling is HSE06's, less the 0.01 eV that the coupling takes from the gap in r²SCAN on this structure.", "The remaining notes are on the crystal's structure and ground state.", "Its volume ends 9% smaller and its cell's b ends 7% shorter than in the measured structure from which it began. The calculation leaves out thermal and zero-point expansion."]}, "run_times": {"this_property": ["HSE06 single point with band energies (70 atoms, 12 k-points, bands at 7 k-points): 54 s on 32 vCPUs (Intel Xeon).", "r²SCAN single point, 2 runs (70 atoms): 17 s (18 k-points) and 69 s (75 k-points) on 16 vCPUs (Intel Xeon).", "r²SCAN single point with band energies, 3 runs (70 atoms, 18 k-points): from 20 s (bands at 15 k-points) to 40 s (bands at 54 k-points) on 16 vCPUs (Intel Xeon), summing to 85 s.", "r²SCAN+SOC single point with band energies (70 atoms, 18 k-points, with a search for the band edges over many further k-points): 55 s on 16 vCPUs (Intel Xeon).", "Together these used 89 vCPU-minutes.", "Of these, the runs added for a study of the band edges with spin–orbit coupling (methods run: r²SCAN, r²SCAN+SOC) used 60 vCPU-minutes.", "A calculation may also rest on runs that weren't added for it."]}}